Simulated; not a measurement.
{"formula": "Ta8Al7", "space_group": "P4_2/mnm", "property": "relaxed structure and formation energy", "method": {"name": "r²SCAN", "program": "dft", "known_error": "On alloys and other crystals with few anions or none in our tests, it missed measured formation enthalpies by 0.05 eV per atom and volumes by 1.5% on average. Its competing phases and elements may have used any of our builds. Put on one zero, their energies agreed within 0.13 meV per atom in nine of ten, but about one magnetic run in fifty ended in another state."}, "notes": ["A learned potential took the relaxation's first steps, and DFT finished it. No distortion of lower symmetry was looked for, except any that an order of spins or orbitals brings, so the crystal may be unstable against one.", "The values with spin–orbit coupling rest on a further run, with no atom moved. All the others leave it out.", "The hull is built from a list of measured and predicted phases of these elements, in the same method. Most of those were relaxed by a learned potential and then loosely by DFT, which in a few left the potential's cell as it was.", "In our tests the cohesive energies of 22 transition metals missed by 0.4 eV per atom on average, and a compound carries its elements' errors in proportion.", "The states at the Fermi level are averaged over about 0.1 eV.", "A label such as Ta1 counts that element's sites, in the structure's order.", "The formation energy is relative to bcc Ta and fcc Al.", "Our list of phases has no other structure of this formula, so none was compared."], "structure": {"cell": {"a": 9.799, "c": 5.278}, "sites": [["Ta", "8i", 0.1309, 0.4627, 0], ["Ta", "8j", 0.1806, 0.1806, 0.2485], ["Al", "2a", 0, 0, 0], ["Al", "4f", 0.4013, 0.4013, 0], ["Al", "8i", 0.0668, 0.7336, 0]], "relaxed_in": "r²SCAN", "before_relaxation": {"source": "a calculated one from the Open Quantum Materials Database", "space_group": "P4_2/mnm", "cell": {"a": 9.836, "c": 5.307}, "sites": [["Ta", "8i", 0.1312, 0.4622, 0], ["Ta", "8j", 0.1798, 0.1798, 0.2485], ["Al", "2a", 0, 0, 0], ["Al", "4f", 0.4019, 0.4019, 0], ["Al", "8i", 0.0673, 0.7331, 0]]}}, "values": {"formation_energy_eV_per_atom": -0.241, "energy_above_hull_meV_per_atom": 82, "cohesive_energy_eV_per_atom": 6.16, "band_gap_eV": 0.0, "states_at_fermi_level_per_eV_per_atom": 0.57, "unenhanced_sommerfeld_coefficient_mJ_per_K2_per_mol_of_atoms": 1.35, "density_g_per_cm3": 10.72, "volume_Å3_per_atom": 16.89, "magnetic_order": "none", "formation_energy_with_spin_orbit_eV_per_atom": -0.249, "band_gap_with_spin_orbit_eV": 0.0, "states_at_fermi_level_with_spin_orbit_per_eV_per_atom": 0.57, "dimensions_of_bonding": 3, "is_polar": false, "nearest_neighbours_Å": {"Ta–Ta": 2.62, "Al–Al": 2.69, "Ta–Al": 2.72}, "neighbours": {"Ta1": "9 Ta (1 at 2.67 and 8 at 3.10 to 3.24 Å) and 5 Al (1 at 2.72, 2 at 2.73 and 2 at 2.84 Å)", "Ta2": "6 Ta (2 at 2.62 to 2.65 and 4 at 3.10 to 3.12 Å) and 8 Al at 2.83 to 3.33 Å", "Al1": "8 Al (4 at 2.69 and 4 at 2.97 Å) and 4 Ta at 2.83 Å [icosahedron]", "Al2": "8 Ta (2 at 2.72, 4 at 3.15 and 2 at 3.33 Å) and 7 Al (1 at 2.74, 2 at 2.97 and 4 at 3.12 Å)", "Al3": "4 Al (1 at 2.69, 1 at 2.77 and 2 at 3.12 Å) and 8 Ta at 2.73 to 2.88 Å [icosahedron]"}, "lowest_mixture_of_other_formulas": [{"formula": "Ta2Al", "space_group": "P4_2/mnm", "share_of_atoms": 0.68, "formation_energy_eV_per_atom": -0.302, "structure_is_from": "the Materials Project"}, {"formula": "TaAl3", "space_group": "I4/mmm", "share_of_atoms": 0.32, "formation_energy_eV_per_atom": -0.369, "structure_is_from": "the Materials Project"}], "energy_above_that_mixture_meV_per_atom": 82}, "notes_on_the_results": {"notes": ["No lower state came from starting with parallel or opposed spins."]}, "run_times": {"relaxation_and_ground_state": ["The learned potential PET-MAD, first guess at the structure, which DFT may not use (30 atoms): 12 s on 4 vCPUs (AMD EPYC).", "r²SCAN single point, 2 runs (30 atoms): 31 s (72 k-points, light settings) and 49 s (24 k-points, spin-polarised) on 4 vCPUs (Intel Xeon).", "r²SCAN single point, 10 runs: from 7 s to 36 s (both of those: 30 atoms, 72 k-points, spin-polarised, light settings) on 16 vCPUs, summing to 3.6 min.", "r²SCAN relaxation (30 atoms, 72 k-points, 4 steps): 32 s on 16 vCPUs (Intel Xeon).", "r²SCAN single point with band energies (30 atoms, 80 k-points, bands at 72 k-points): 11 s on 16 vCPUs (AMD EPYC).", "r²SCAN single point with density of states (30 atoms, 54 k-points, 432-point k-mesh for the density of states): 29 s on 16 vCPUs (Intel Xeon).", "r²SCAN+SOC single point with density of states (30 atoms, 54 k-points, 432-point k-mesh for the density of states): 30 s on 16 vCPUs (AMD EPYC).", "Together these used 91 vCPU-minutes."]}}